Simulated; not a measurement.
{"formula": "Cu2C3S3", "space_group": "P-1", "property": "Seebeck coefficient against doping and temperature", "of": {"carriers": "electrons"}, "method": {"name": "Boltzmann equation at a constant relaxation time, on r²SCAN's bands with spin–orbit coupling", "program": "The DFT code and BoltzTraP2 26.3.1", "known_error": "In our tests on six undoped semimetals at 300 K, it had the wrong sign in four, and missed the measured coefficients by 9 to 177 μV/K. Our only test on a doped crystal whose bands overlap by over 0.1 eV in r²SCAN was Cu₃SbSe₄, which is really a semiconductor, and there it missed measured coefficients by up to 340 μV/K."}, "notes": ["BoltzTraP2 interpolated the bands from 640 k-points that symmetry leaves distinct, and misses further points near the edges by about 9 meV.", "Each mass is that of one parabolic band with as many electrons and the same conductivity or Seebeck coefficient. Those are of the electrons alone, and count the undoped crystal's own among them.", "The values without an axis are for grains of all orientations side by side. In so low a symmetry the axes are the conductivity's principal ones, which are found anew at each doping and temperature.", "While one sign of carrier conducts, the coefficient depends on how the relaxation time changes with energy, and not on its length. The second set of values has scattering in proportion to the density of states, which in doped crystals missed measurements by more, nearly always falling short, and sometimes had the wrong sign. Among undoped semimetals it had the measured sign in CoSi, NbP, NbAs and TaAs, but on r²SCAN's bands not in Fe₂VAl.", "Doping only moves the Fermi level in the static crystal's bands, which is crude at 10²¹ per cm³. Phonon drag and polarons are left out, and whether the crystal can be so doped or so heated isn't calculated.", "The remaining notes are on the crystal's structure and ground state.", "r²SCAN puts Cu's and Ag's filled d levels too high, so such a compound's gap is typically 0.6 to 1.1 eV too narrow, and can close."], "caution": "Some of these results are doubtful; see the notes after them.", "structure": {"cell": {"a": 3.879, "b": 8.238, "c": 8.32, "alpha": 63.41, "beta": 83.71, "gamma": 83.51}, "sites": [["Cu", "1a", 0, 0, 0], ["Cu", "1f", 0.5, 0, 0.5], ["Cu", "2i", 0.2029, 0.6294, 0.476], ["C", "2i", 0.3063, 0.5927, 0.0901], ["C", "2i", 0.3807, 0.6832, 0.9039], ["C", "2i", 0.4291, 0.4109, 0.1848], ["S", "2i", 0.0438, 0.7063, 0.1982], ["S", "2i", 0.2357, 0.9118, 0.7845], ["S", "2i", 0.3566, 0.2993, 0.4208]], "relaxed_in": "r²SCAN", "starting_structure": "a calculated one from the Open Quantum Materials Database"}, "values": {"net_doping_per_cm3": [1e+18, 1e+19, 1e+20, 1e+21], "seebeck_coefficient_microvolt_per_K": {"300 K": [-21, -21, -21, -16], "600 K": [-34, -34, -34, -30], "900 K": [-35, -36, -36, -37]}, "seebeck_coefficient_with_scattering_by_density_of_states_microvolt_per_K": {"300 K": [-20, -20, -18, -8], "600 K": [-39, -39, -36, -19], "900 K": [-49, -49, -48, -35]}, "seebeck_coefficient_by_axis_microvolt_per_K": {"best conducting": {"300 K": [-31, -30, -29, -17], "600 K": [-49, -49, -48, -32], "900 K": [-52, -52, -51, -40]}, "second": {"300 K": [-23, -23, -24, -24], "600 K": [-39, -39, -40, -44], "900 K": [-45, -45, -47, -54]}, "third": {"300 K": [36, 36, 37, 57], "600 K": [67, 67, 69, 95], "900 K": [90, 90, 93, 119]}}, "conductivity_over_relaxation_time_1e18_per_ohm_m_s": {"300 K": [60, 60, 62, 80], "600 K": [62, 62, 63, 79], "900 K": [65, 66, 67, 79]}, "conductivity_over_relaxation_time_by_axis_1e18_per_ohm_m_s": {"best conducting": {"300 K": [110, 110, 120, 160], "600 K": [110, 110, 120, 150], "900 K": [120, 120, 120, 150]}, "second": {"300 K": [49, 49, 51, 71], "600 K": [52, 52, 54, 72], "900 K": [59, 59, 60, 75]}, "third": {"300 K": [20, 19, 18, 9.8], "600 K": [20, 20, 19, 11], "900 K": [20, 20, 19, 12]}}, "undoped_seebeck_coefficient_microvolt_per_K": {"300 K": -21, "600 K": -34, "900 K": -35}, "undoped_seebeck_coefficient_with_scattering_by_density_of_states_microvolt_per_K": {"300 K": -20, "600 K": -39, "900 K": -49}, "undoped_seebeck_coefficient_by_axis_microvolt_per_K": {"best conducting": {"300 K": -31, "600 K": -49, "900 K": -52}, "second": {"300 K": -23, "600 K": -39, "900 K": -45}, "third": {"300 K": 36, "600 K": 67, "900 K": 90}}, "undoped_conductivity_over_relaxation_time_1e18_per_ohm_m_s": {"300 K": 60, "600 K": 61, "900 K": 65}, "undoped_conductivity_over_relaxation_time_by_axis_1e18_per_ohm_m_s": {"best conducting": {"300 K": 110, "600 K": 110, "900 K": 120}, "second": {"300 K": 49, "600 K": 52, "900 K": 59}, "third": {"300 K": 20, "600 K": 20, "900 K": 20}}, "undoped_carriers_of_each_sign_per_cm3": {"300 K": 5e+20, "600 K": 5.9e+20, "900 K": 7.5e+20}, "fermi_level_above_the_conduction_band_bottom_eV": {"300 K": [0.24, 0.24, 0.25, 0.35], "600 K": [0.24, 0.25, 0.25, 0.35], "900 K": [0.25, 0.25, 0.26, 0.35]}, "conductivity_mass_in_electron_masses": {"300 K": [0.31, 0.31, 0.32, 0.44], "600 K": [0.36, 0.36, 0.37, 0.48], "900 K": [0.43, 0.43, 0.44, 0.53]}, "seebeck_mass_in_electron_masses": {"300 K": [0.85, 0.85, 0.86, 0.87], "600 K": [0.87, 0.87, 0.88, 0.87], "900 K": [0.87, 0.87, 0.87, 0.84]}, "highest_power_factor_over_relaxation_time_1e10_W_per_m_K2_s": {"300 K": 2.7, "600 K": 7.7, "900 K": 11}, "doping_at_that_power_factor_per_cm3": {"300 K": 1e+17, "600 K": 5e+20, "900 K": 8e+20}, "seebeck_coefficient_at_that_power_factor_microvolt_per_K": {"300 K": -21, "600 K": -33, "900 K": -37}, "overlap_of_these_bands_eV": 0.47}, "ground_state": {"method": "r²SCAN", "program": "dft", "energy_above_hull_meV_per_atom": 176, "magnetic_order": "none"}, "notes_on_the_results": {"notes": ["The undoped crystal's own electrons and holes change the coefficient by 10 μV/K or more up to 10²¹ per cm³ at 300 K, up to 10²¹ at 600 K and up to 10²¹ at 900 K, and the second set's often at heavier doping and lower temperature too. Those values hang on the overlap, and on giving electrons and holes the same relaxation time. r²SCAN can close a real gap. HSE06 gives these bands no gap.", "The bands have an overlap of 0.47 eV, against an overlap of 0.50 eV without spin–orbit coupling. A narrow gap or an overlap can change much with the method, and these results with it.", "Within 0.3 eV of their bottom, the conduction bands have minima at a point near k = (−0.34, 0.04, 0.27) (2 valleys). Here k is in the reciprocal axes of the conventional cell. Valleys with a barrier of under 15 meV between them count as one.", "If the real crystal has a gap, even HSE06 may leave it too narrow or closed, since the structure was relaxed without one, which can move the bonds that set it.", "The undoped values hang on the overlap, and the coefficient above all on the assumption that electrons and holes have the same relaxation time.", "The highest power factor is sought among the dopings of 10¹⁷ to 10²¹ per cm³ that give the coefficient the carriers' own sign, and leave the Fermi level within 0.5 eV of the overlap. At 300 K it is still rising at one of those limits. At 300, 600 and 900 K its coefficient is under 100 μV/K in size, so the carriers' own conduction of heat would leave a poor thermoelectric."]}, "run_times": {"this_property": ["r²SCAN+SOC single point with band energies, 4 runs (16 atoms, 240 k-points): from 6.7 min (bands at 101 k-points) to 11 min (bands at 271 k-points) on 16 vCPUs (AMD EPYC), summing to 34 min.", "BoltzTraP2, band interpolation and Boltzmann transport (16 atoms, 8 bands, 640 irreducible k-points): 10 s on 4 vCPUs (Intel Xeon).", "BoltzTraP2, band interpolation and search for valleys (16 atoms, 8 bands, 640 irreducible k-points): 7 s on 4 vCPUs (Intel Xeon).", "Together these used 9.2 vCPU-hours."]}}